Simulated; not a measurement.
{"formula": "BaMn2P2", "space_group": "I4/mmm", "property": "relaxed structure and ground state", "method": {"name": "vdW-DF-cx", "program": "VASP 6.6.1", "in_general": "The crystal is relaxed with density functional theory in VASP, a plane-wave PAW code, using vdW-DF-cx, a nonlocal van der Waals functional, with spin. DFT starts from a learned potential's guess (PET-MAD or PET-OMat) where that lies near the starting structure, and from the starting structure too where the guess goes far. A few collinear magnetic orders are tried wherever a moment survives, and the relaxation keeps the starting symmetry unless such an order lowers it. All this is at 0 K, for perfectly ordered crystals, without zero-point energy, spin–orbit coupling or a Hubbard U. VASP gives the energies, forces and stresses, and our own optimiser moves the atoms and the cell, with the stress corrected for the finite cutoff.", "caveats": ["This functional's exchange is a GGA's, which makes a magnetic insulator's gap far too narrow, or closes it. In our test rev-vdW-DF2 gave NiCl₂ 1.0 eV, where HSE06 gave 4.2."]}, "notes": ["This functional's exchange is a GGA's, which makes a magnetic insulator's gap far too narrow, or closes it. In our test rev-vdW-DF2 gave NiCl₂ 1.0 eV, where HSE06 gave 4.2."], "values": {"volume_Å3_per_atom": 17.85, "density_g_per_cm3": 5.75, "formation_energy_eV_per_atom": -0.841, "band_gap_eV": 0.0, "magnetic_order": "ferromagnetic", "net_spin_moment_μB_per_formula_unit": 2.82, "largest_atomic_spin_moment_μB": 1.43}, "structure": {"cell": {"a": 3.754, "c": 12.668}, "sites": [["Ba", "2a", 0, 0, 0], ["Mn", "4d", 0, 0.5, 0.25], ["P", "4e", 0, 0, 0.3492]], "relaxed_in": "vdW-DF-cx", "starting_structure": "a measured one from the Crystallography Open Database", "before_relaxation": {"space_group": "I4/mmm", "cell": {"a": 4.037, "c": 13.061}, "sites": [["Ba", "2a", 0, 0, 0], ["Mn", "4d", 0, 0.5, 0.25], ["P", "4e", 0, 0, 0.357]]}}, "measured": ["The calculation began from the structure of COD 7221162 (Zeitschrift fuer Naturforschung, Teil B. Anorganische Chemie, Organische Chemie (33,1978-41,1986) 35 141 1980)."], "notes_on_the_results": {"notes": ["Relaxed BaMn₂P₂: space group I4/mmm, 5 atoms in the primitive cell, 17.85 Å³ per atom, 5.75 g/cm³", "Neighbours: Ba has 8 P at 3.27 Å [BaP₈ cube]. Mn has 4 P at 2.26 Å and 4 Mn at 2.65 Å [MnP₄ tetrahedron]. P has 4 Mn at 2.26 Å and 4 Ba at 3.27 Å. The shortest Ba–Mn distance is 3.68 Å and Ba–Ba 3.75 Å.", "Formation energy: −0.841 eV per atom, from bcc Ba (space group Im-3m), antiferromagnetic fcc Mn (space group Fm-3m, not its usual form) and black P (space group Cmce; measured enthalpies usually start from red P or else from white P, which lies higher).", "Magnetism: ferromagnetic, with a net moment of 2.82 μB per formula unit (μ₀M = 0.369 T). The moments within atomic spheres, whose radii are about 0.4 of each atom's shortest bond and so grow with it, are Ba −0.04, Mn 1.43, P −0.06 μB.", "This is the lowest state found from 20 collinear starts. On the structure relaxed from parallel spins, rougher runs with fewer k-points give the states these energies in meV per Mn, by the share of Mn–Mn pairs that are opposed: parallel, 0; none at 2.65 Å and all at 6.33 Å, +12.6; 1/4 at 2.65 Å and none at 6.33 Å, +42; half at 2.65 Å and half at 6.33 Å, +44; all at 2.65 Å and all at 6.33 Å (1.9 μB on Mn), +91. With the full k-points, and relaxed only where that promised a gain, the best other state lies 11.4 meV per Mn higher. The list leaves out further states, from +102 up.", "Band gap (vdW-DF-cx): none, so it is a metal. The density of states at the Fermi level, averaged over about 0.1 eV, is 0.53 per eV per atom. Its spin polarisation is 34%, in favour of the minority spin."]}, "run_times": {"this_calculation": ["The learned potential PET-OMat, first guess at the structure, which DFT may not use (5 atoms): 7 s on 4 vCPUs (AMD EPYC).", "VASP, vdW-DF-cx single point, 27 runs: from 21 s (5 atoms, 288 k-points, light settings) to 2.9 min (10 atoms, 144 k-points, spin-polarised, light settings) on 16 vCPUs, summing to 35 min.", "VASP, vdW-DF-cx single point (20 atoms, 108 k-points, spin-polarised, light settings): 4.2 min on 32 vCPUs (AMD EPYC).", "The learned potential PET-OMat, finite-difference Hessian to precondition DFT's relaxation, 5 runs (5 atoms): 7 to 11 s each on 4 vCPUs (AMD EPYC), summing to 45 s.", "VASP, vdW-DF-cx relaxation, 5 runs (5 atoms, spin-polarised): from 1.7 min (243 k-points, 3 steps) to 5.0 min (243 k-points, 5 steps) on 16 vCPUs, summing to 17 min.", "VASP, vdW-DF-cx single point with band energies (5 atoms, 512 k-points, bands at 128 k-points, spin-polarised): 2.4 min on 16 vCPUs (Intel Xeon).", "Together these used 17 vCPU-hours."]}}